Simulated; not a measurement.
{"subject": "Diffusion of one Rh adatom at a close-packed step of Pt(100)", "series": ["Adatoms at a close-packed step of Pt(100), in which the adatom changes", "Rh adatoms at a close-packed step of metals' fcc (100) faces, in which the substrate's metal changes"], "substrate": "The cell has Pt₈₀ and one adatom, in 11.10 × 12.72 Å at 84°, and is 23.7 Å high. It was cut from the fcc crystal (a = 3.926 Å in r²SCAN+rVV10), with close-packed rows along x, and its lowest 40 atoms are held. The slab is the vicinal (9 1 1) face, whose straight steps have no kinks and lie only four or five rows apart. The clean slab was relaxed in each semilocal method, also from one random shake, which found nothing lower by over 0.02 eV. No other reconstruction was tried, whatever the real face does.", "method": {"r²SCAN+rVV10": "Plane-wave PAW in the DFT code, with a cutoff of 570 eV (the middle of a smooth one), 3 × 3 k-points centred on Γ, Gaussian smearing of 0.15 eV extrapolated to zero, and a dipole correction. Spin is collinear, with a free moment. Each site and saddle is converged to 0.03 eV/Å on DFT's own forces, and each saddle's DFT curvature along its path is negative or nearly zero, unless a doubt says otherwise. Forces had an SCF tolerance of 1e-6 eV an atom, which is looser than the default. Each energy had the default, and the program's search for lower electronic states.", "PBEsol": "Converged in the same way at its own lattice constant (-0.2%), with a cutoff of 420 eV. Its points began at r²SCAN+rVV10's, and it had no search of its own for other sites or paths.", "RPBE": "Converged in the same way at its own lattice constant (+1.7%), with a cutoff of 420 eV. Its points began at r²SCAN+rVV10's, and it had no search of its own for other sites or paths.", "search": "The learned potential PET-MAD-S v1.6.0, corrected to this case's 35 r²SCAN+rVV10 points, proposed the structures. From 25 unlike places it found 5 sites and traced 5 paths between sites, and 3 exchanges with one surface atom, of which DFT followed the lowest if it came within about 0.6 eV of the hops. Every energy here is DFT's, but which sites a saddle joins, and the stability of each point in other directions, rest on that corrected potential.", "left_out": "The energies have no zero-point or thermal part, and no spin–orbit coupling. The cell is neutral, and the surface has no defects but those named."}, "known_errors": ["Against 5 measured barriers along steps, r²SCAN+rVV10's median error is 35% (0.27 eV), and against 10 measured Ehrlich–Schwoebel barriers it is 0.15 eV (120% of their mean size), with 0.68 eV the worst. PBEsol's are 39% and 136%, and RPBE's 30% and 98%. Always guessing the median measured value would err by 18% and 0.05 eV (44%), so both miss our marks. It was noticed afterwards that one measured descent probably counts from a trap at the step's brink. Counted so, r²SCAN+rVV10's median error falls to 0.10 eV (85%), which still misses. Real steps have kinks, at which descent can be easier. On flat faces, mostly of metals, r²SCAN+rVV10's barriers have a median error of 26% against 87 measurements, which misses our mark of 20%.", "Against 26 measured adsorption energies of metal atoms, nearly all on metals, r²SCAN+rVV10's median error is 26% (0.53 eV; always guessing the measured median gives 15%), and it binds too strongly in 21. That misses our mark of 10%.", "A harder search from other starts, begun on another potential, was made for 7 random cases of this sort (1 slower one had not ended, and may do worse). It changed none of 27 barriers by over 0.03 eV, and 1 more had a value in only one of the searches. Rearranged structures are only met by chance, and it met one over 0.1 eV below the usual search's lowest in none of those cases.", "In 4 random cases at steps, one more layer with a finer k-mesh and more vacuum changed barriers by a mean of 0.02 eV (4% of their mean size) and at most 0.05 eV, and adsorption energies by a mean of 0.01 eV (1% or less of their mean size) and at most 0.01 eV. It changed one case's Ehrlich–Schwoebel barriers by more, from +0.09 to -0.06 eV by a hop, and from -0.07 to -0.16 by exchange. Wider terraces weren't tried. "], "meanings": "An adsorption energy is from the clean slab and the free atom, and is negative where the atom binds. The terrace's hop runs along the step, between the first and second rows behind the edge's own. A barrier for descending counts from the lowest site at the brink, or from the terrace's if the brink has none. An Ehrlich–Schwoebel barrier is the descent's saddle less that of the terrace's hop. In an exchange the adatom takes the place of an atom of the edge, and pushes it out to the step's foot. Exchange on the terrace and along the foot isn't covered, though on some (100) faces it is the terrace's easier move.", "doubts": ["Some of these results are doubtful; see the notes after them."], "energies_eV": {"barrier for hopping on the terrace": {"r²SCAN+rVV10": 1.116, "PBEsol": 1.194, "RPBE": 1.003}, "barrier for hopping along the step's foot": {"r²SCAN+rVV10": 0.744, "PBEsol": 0.84, "RPBE": 0.695}, "barrier for descending by a hop": {"r²SCAN+rVV10": 1.254, "PBEsol": 1.431, "RPBE": 1.137}, "Ehrlich–Schwoebel barrier, by a hop": {"r²SCAN+rVV10": 0.185, "PBEsol": 0.209, "RPBE": 0.109}, "barrier for descending by exchange": {"r²SCAN+rVV10": 0.82, "PBEsol": 0.863, "RPBE": 0.758}, "Ehrlich–Schwoebel barrier, by exchange": {"r²SCAN+rVV10": -0.249, "PBEsol": -0.359, "RPBE": -0.271}, "energy at the step's foot, from the terrace": {"r²SCAN+rVV10": -0.215, "PBEsol": -0.246, "RPBE": -0.116}, "adsorption energy at the step's foot": {"r²SCAN+rVV10": -5.241, "PBEsol": -5.953, "RPBE": -4.398}}, "agreement_between_methods": ["The barrier for hopping along the step's foot spans 0.145 eV among these 3 methods, or 19% of their mean size.", "The adsorption energy at the step's foot spans 1.555 eV among these 3 methods, or 30% of their mean size.", "Of descent by a hop and descent by exchange, descent by exchange is lower in r²SCAN+rVV10, PBEsol and RPBE.", "They agree on the sign of each energy that more than one of them gives."], "rates_per_second": {"about": "At 25, 100, 250 and 400 °C, for crossing one copy of that saddle from the site that its barrier counts from, by transition-state theory with no tunnelling or recrossing. Every method takes r²SCAN+rVV10's prefactors, which treat the adatom alone, on a held slab, as a quantum harmonic oscillator. The prefactors haven't been checked against measurements, and an error of 0.1 eV in a barrier changes a rate 49-fold at 25 °C and 5.6-fold at 400 °C.", "hopping on the terrace": {"prefactor": "3.2e12, 3.2e12, 3.1e12, 3.1e12 (from vibrations of 3.8, 3.8 and 5.1 THz at the site, and 4.5 and 5.2 THz across the saddle)", "r²SCAN+rVV10": "4.3e-7, 2.7e-3, 5.6e1, 1.4e4", "PBEsol": "2.1e-8, 2.4e-4, 9.9e0, 3.6e3", "RPBE": "3.5e-5, 9.0e-2, 6.8e2, 9.7e4", "fastest_over_slowest": "1.7e3, 3.8e2, 69, 27"}, "hopping along the step's foot": {"prefactor": "4.4e12, 4.4e12, 4.3e12, 4.3e12 (from vibrations of 3.9, 3.9 and 4.9 THz at the site, and 3.3 and 5.3 THz across the saddle)", "r²SCAN+rVV10": "1.2e0, 3.9e2, 2.9e5, 1.2e7", "PBEsol": "2.8e-2, 2.0e1, 3.5e4, 2.2e6", "RPBE": "7.8e0, 1.8e3, 8.7e5, 2.7e7", "fastest_over_slowest": "2.8e2, 91, 25, 12"}, "descending by a hop": {"prefactor": "3.6e12, 3.6e12, 3.6e12, 3.6e12 (from vibrations of 3.7, 3.9 and 5.2 THz at the site, and 4.4 and 4.9 THz across the saddle)", "r²SCAN+rVV10": "2.3e-9, 4.2e-5, 3.0e0, 1.5e3", "PBEsol": "2.3e-12, 1.7e-7, 5.9e-2, 6.9e1", "RPBE": "2.2e-7, 1.6e-3, 4.0e1, 1.1e4", "fastest_over_slowest": "9.3e4, 9.3e3, 6.8e2, 1.6e2"}, "descending by exchange": {"prefactor": "3.2e12, 3.2e12, 3.1e12, 3.1e12 (assumed to be that for hopping on the terrace, so these rates may be tenfold off or more)", "r²SCAN+rVV10": "4.4e-2, 2.7e1, 4.0e4, 2.3e6", "PBEsol": "8.2e-3, 7.0e0, 1.5e4, 1.1e6", "RPBE": "4.9e-1, 1.8e2, 1.6e5, 6.6e6", "fastest_over_slowest": "60, 26, 10, 6.1"}}, "sites_and_saddles_in_r²SCAN+rVV10": {"terrace site": {"nearest_neighbours_A": "2 Pt at 2.55, 2 Pt at 2.57", "distance_beyond_the_edge's_row_A": -4.1, "height_over_the_edge's_row_A": 1.73, "most_displaced_atom_of_the_slab": "Pt, by 0.11 Å", "adatom's_Bader_charge_e": 0.26, "adatom's_Hirshfeld_moment_muB": 1.25, "cell's_moment_muB": 5.68, "change_in_the_work_function_eV": -0.34, "atoms_around_the_adatom_A": "Rh 0.00 0.00 0.00; Pt -1.45 -1.19 -1.73; Pt 1.45 -1.19 -1.73; Pt 1.43 1.65 -1.36; Pt -1.43 1.65 -1.36; Pt 0.00 0.50 -3.45"}, "saddle on the terrace": {"energy_over_the_terrace_site_eV": 1.116, "nearest_neighbours_A": "2 Pt at 2.42", "distance_beyond_the_edge's_row_A": -4.08, "height_over_the_edge's_row_A": 1.94, "most_displaced_atom_of_the_slab": "Pt, by 0.23 Å", "adatom's_Bader_charge_e": 0.31, "adatom's_Hirshfeld_moment_muB": 1.42, "cell's_moment_muB": 3.95, "change_in_the_work_function_eV": -0.44, "adatom's_rough_share_of_the_motion_along_the_path": 0.94, "atoms_around_the_adatom_A": "Rh 0.00 0.00 0.00; Pt 0.00 -1.33 -2.02; Pt 0.00 1.85 -1.57; Pt -2.76 -1.12 -1.97; Pt 2.76 1.62 -1.60; Pt 2.77 -1.13 -1.97; Pt -2.76 1.63 -1.60; Pt -1.35 0.51 -3.64; Pt 1.36 0.51 -3.65"}, "site at the brink": {"energy_over_the_terrace_site_eV": 0.046, "nearest_neighbours_A": "2 Pt at 2.54, 2 Pt at 2.57", "distance_beyond_the_edge's_row_A": -1.38, "height_over_the_edge's_row_A": 1.67, "most_displaced_atom_of_the_slab": "Pt, by 0.13 Å", "adatom's_Bader_charge_e": 0.21, "adatom's_Hirshfeld_moment_muB": 1.05, "cell's_moment_muB": 7.32, "change_in_the_work_function_eV": -0.36, "atoms_around_the_adatom_A": "Rh 0.00 0.00 0.00; Pt -1.46 -1.15 -1.72; Pt 1.46 -1.16 -1.72; Pt -1.42 1.63 -1.39; Pt 1.42 1.63 -1.39; Pt 0.00 0.60 -3.46"}, "saddle of the descent by a hop": {"energy_over_the_terrace_site_eV": 1.301, "nearest_neighbours_A": "1 Pt at 2.42, 1 Pt at 2.43", "distance_beyond_the_edge's_row_A": 0.52, "height_over_the_edge's_row_A": 1.84, "most_displaced_atom_of_the_slab": "Pt, by 0.23 Å", "adatom's_Bader_charge_e": 0.28, "adatom's_Hirshfeld_moment_muB": 1.56, "cell's_moment_muB": 5.79, "change_in_the_work_function_eV": -0.56, "adatom's_rough_share_of_the_motion_along_the_path": 0.97, "atoms_around_the_adatom_A": "Rh 0.00 0.00 0.00; Pt -1.60 -0.23 -1.81; Pt 1.60 -0.23 -1.81; Pt 0.00 1.59 -3.15; Pt 1.40 -2.92 -2.24; Pt -1.40 -2.92 -2.24; Pt 0.00 -1.17 -3.84"}, "saddle of the descent by exchange": {"energy_over_the_terrace_site_eV": 0.867, "nearest_neighbours_A": "1 Pt at 2.46, 1 Pt at 2.50, 1 Pt at 2.52, 1 Pt at 2.59", "distance_beyond_the_edge's_row_A": -0.51, "height_over_the_edge's_row_A": 0.49, "most_displaced_atom_of_the_slab": "Pt, by 1.82 Å, with its neighbours 1 Rh at 2.46, 1 Pt at 2.48, 1 Pt at 2.69, 1 Pt at 2.84 Å", "adatom's_Bader_charge_e": 0.28, "adatom's_Hirshfeld_moment_muB": 0.81, "cell's_moment_muB": 4.35, "change_in_the_work_function_eV": -0.15, "adatom's_rough_share_of_the_motion_along_the_path": 0.37, "atoms_around_the_adatom_A": "Rh 0.00 0.00 0.00; Pt -1.00 2.24 0.22; Pt -0.61 -2.33 -0.68; Pt 2.43 0.55 -0.34; Pt 0.86 -0.42 -2.40; Pt -1.84 -0.42 -2.31; Pt 0.90 2.36 -1.68; Pt 2.20 -2.14 -0.72; Pt -3.29 0.67 -0.37; Pt -2.06 2.39 -2.01; Pt -3.33 -2.13 -0.74"}, "site at the step's foot": {"energy_over_the_terrace_site_eV": -0.215, "nearest_neighbours_A": "2 Pt at 2.58, 2 Pt at 2.61, 1 Pt at 2.74", "distance_beyond_the_edge's_row_A": 2.84, "height_over_the_edge's_row_A": -0.05, "most_displaced_atom_of_the_slab": "Pt, by 0.17 Å", "adatom's_Bader_charge_e": 0.3, "adatom's_Hirshfeld_moment_muB": 1.36, "cell's_moment_muB": 5.46, "change_in_the_work_function_eV": -0.18, "atoms_around_the_adatom_A": "Rh 0.00 0.00 0.00; Pt 1.49 -1.00 -1.86; Pt -1.49 -1.00 -1.86; Pt -1.42 1.71 -1.36; Pt 1.42 1.71 -1.36; Pt 0.00 -2.72 -0.37; Pt 0.00 0.55 -3.58; Pt 2.80 -2.83 -0.37; Pt -2.80 -2.83 -0.37"}, "saddle along the step's foot": {"energy_over_the_terrace_site_eV": 0.529, "nearest_neighbours_A": "1 Pt at 2.47, 1 Pt at 2.65, 1 Pt at 2.66, 1 Pt at 2.85", "distance_beyond_the_edge's_row_A": 2.44, "height_over_the_edge's_row_A": 0.33, "most_displaced_atom_of_the_slab": "Pt, by 0.35 Å", "adatom's_Bader_charge_e": 0.32, "adatom's_Hirshfeld_moment_muB": 1.43, "cell's_moment_muB": 3.6, "change_in_the_work_function_eV": -0.23, "adatom's_rough_share_of_the_motion_along_the_path": 0.9, "atoms_around_the_adatom_A": "Rh 0.00 0.00 0.00; Pt -0.31 -0.62 -2.37; Pt 1.11 -2.32 -0.66; Pt -0.30 2.09 -1.62; Pt -1.64 -2.24 -0.65; Pt 2.51 -0.46 -2.01; Pt 2.46 2.17 -1.74; Pt -3.11 -0.49 -2.06; Pt -3.06 2.16 -1.77; Pt 1.12 1.01 -3.91"}}, "clean_surface": {"work_function_eV": {"r²SCAN+rVV10": 5.72, "PBEsol": 5.71, "RPBE": 5.43}}, "free_atom": {"moment_muB": {"r²SCAN+rVV10": 3.0, "PBEsol": 3.0, "RPBE": 3.0}}, "notes_on_the_results": {"doubts": ["For the clean slab, the program warned in r²SCAN+rVV10 that it couldn't rule out a lower magnetic state.", "The methods give the adatom unlike spins at its lowest site, with 1.4 μB in r²SCAN+rVV10, 0.0 μB in PBEsol and 0.6 μB in RPBE."]}, "run_times": ["r²SCAN+rVV10 relaxation of a bulk metal in the DFT code (1 atoms): 10 s on 8 vCPUs (AMD EPYC).", "r²SCAN+rVV10 relaxation of a clean slab (80 atoms): 2,589 s on 16 vCPUs (AMD EPYC).", "search for sites and paths on the learned potential PET-MAD-S v1.6.0 (81 atoms): 387 s on 8 vCPUs (AMD EPYC).", "r²SCAN+rVV10 single points that steer the search in the DFT code, 6 runs (81 atoms): 20 to 45 s each on one H100.", "search for sites and paths on the learned potential PET-MAD-S v1.6.0, corrected to the DFT points so far, 4 runs (81 atoms): 290 to 433 s each on 8 vCPUs (Intel Xeon).", "r²SCAN+rVV10 points that settle a minimum, and its search for lower states, in the DFT code, 4 runs (81 atoms): 66 to 81 s each on one H100.", "r²SCAN+rVV10 points that settle a saddle, and its search for lower states, in the DFT code, 6 runs (81 atoms): 77 to 118 s each on one H100.", "r²SCAN+rVV10 single point of a clean slab, with the search for lower states, in the DFT code (80 atoms): 2,770 s on 16 vCPUs (Intel Xeon 6975P-C).", "r²SCAN+rVV10 states of a free atom in the DFT code (1 atoms): 56 s on 8 vCPUs (AMD EPYC).", "r²SCAN+rVV10 single points for the adatom's vibrations in the DFT code, 6 runs (81 atoms): 66 to 116 s each on one H100.", "PBEsol relaxation of a bulk metal in the DFT code (1 atoms): 7 s on 8 vCPUs (AMD EPYC).", "PBEsol relaxation of a clean slab, 2 runs (80 atoms): 91 to 442 s each on 16 vCPUs (AMD EPYC, Intel Xeon).", "PBEsol single point of a clean slab, with the search for lower states, in the DFT code (80 atoms): 520 s on 16 vCPUs (Intel Xeon).", "PBEsol states of a free atom in the DFT code (1 atoms): 15 s on 8 vCPUs (AMD EPYC).", "PBEsol points that settle a minimum, and its search for lower states, in the DFT code, 3 runs (81 atoms): 41 to 46 s each on one H100.", "PBEsol points that settle a saddle, and its search for lower states, in the DFT code, 5 runs (81 atoms): 42 to 57 s each on one H100.", "RPBE relaxation of a bulk metal in the DFT code (1 atoms): 8 s on 8 vCPUs (AMD EPYC).", "RPBE relaxation of a clean slab, 2 runs (80 atoms): 91 to 524 s each on 16 vCPUs (Intel Xeon, Intel Xeon 6975P-C).", "RPBE single point of a clean slab, with the search for lower states, in the DFT code (80 atoms): 491 s on 16 vCPUs (Intel Xeon).", "RPBE states of a free atom in the DFT code (1 atoms): 13 s on 8 vCPUs (AMD EPYC).", "RPBE points that settle a minimum, and its search for lower states, in the DFT code, 3 runs (81 atoms): 33 to 54 s each on one H100.", "RPBE points that settle a saddle, and its search for lower states, in the DFT code, 5 runs (81 atoms): 40 to 75 s each on one H100."]}